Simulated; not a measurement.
{"formula": "Cs2CoI4", "space_group": "Pnma", "property": "magnetic ground state among collinear orders", "method": {"name": "r²SCAN+U+rVV10 (U = 2.3 eV on Co)", "program": "dft", "known_error": "On oxides and halides with a U in our tests, it told rightly whether a magnet has a net moment or is an antiferromagnet in 158 of 184, missed measured ordered moments by 0.3 μB on average, and gave an order to 10 of 11 that really have none. Its competing phases and elements may have used any of our builds. Put on one zero, their energies agreed within 0.13 meV per atom in nine of ten, but about one magnetic run in fifty ended in another state."}, "notes": ["The moments are spins alone, and a site's is that within a sphere whose radius is about 0.4 of its atom's shortest bond.", "A label such as I1 counts that element's sites, in the structure's order.", "The values with spin–orbit coupling rest on a further run, with no atom moved and the spins started along c. All the others leave it out.", "In our tests on five chlorides and bromides, the gap in r²SCAN with a U was up to 1.5 eV too narrow.", "With spin–orbit coupling a gap in r²SCAN+U+rVV10 is usually too narrow, so it needn't be nearer the real one than the gap without."], "caution": "Some of these results are doubtful; see the notes after them.", "structure": {"cell": {"a": 10.806, "b": 8.198, "c": 14.219}, "sites": [["Cs", "4c", 0.0242, 0.25, 0.1634], ["Cs", "4c", 0.3681, 0.25, 0.8989], ["Co", "4c", 0.2644, 0.25, 0.5774], ["I", "4c", 0.1859, 0.25, 0.4043], ["I", "4c", 0.5038, 0.25, 0.6051], ["I", "8d", 0.1702, 0.5079, 0.6541]], "relaxed_in": "r²SCAN+U+rVV10 (U = 2.3 eV on Co)", "starting_structure": "a calculated one from the Materials Project"}, "values": {"magnetic_order": "antiferromagnetic", "kind_of_order_is_decided_in_this_method": true, "net_moment_μB_per_formula_unit": 0.0, "site_moments_μB": {"Co": [2.57, -2.57], "I1": [0.04, -0.04], "I2": [0.03, -0.03], "I3": [0.04, -0.04]}, "with_spin_orbit": {"sizes_of_spin_moments_μB": {"Co": 2.57}}, "without_it_on_the_same_k_points": {"sizes_of_spin_moments_μB": {"Co": 2.57}}, "list_of_orders": [{"order": "the ground state's order (spins opposed in half of the Co–Co pairs at 6.90 Å and all at 7.30 Å)", "energy_meV_per_magnetic_atom": -2.8}, {"order": "spins opposed in half of the Co–Co pairs at 6.90 Å and none at 7.30 Å", "energy_meV_per_magnetic_atom": -2.8}, {"order": "spins opposed in half of the Co–Co pairs at 6.90 Å and half at 7.30 Å", "energy_meV_per_magnetic_atom": -2.7}, {"order": "spins opposed in all of the Co–Co pairs at 6.90 Å and none at 7.30 Å", "energy_meV_per_magnetic_atom": -1.5}, {"order": "parallel spins", "energy_meV_per_magnetic_atom": 0}]}, "ground_state": {"method": "r²SCAN+U+rVV10", "program": "dft", "energy_above_hull_meV_per_atom": 0}, "notes_on_the_results": {"notes": ["By their coarse meshes of k-points, the list's energies can be several meV off.", "Spins are opposed in half of the Co–Co pairs at 6.90 Å and in all at 7.30 Å. The spins form (210) layers 2.0 to 2.5 Å apart, two up and two down. With its spins parallel, the net moment is 3.00 μB per formula unit, which counts the spin outside the spheres too.", "This is the lowest state found from ten collinear starts. The list's distances and energies, per Co, are from rougher runs with fewer k-points, on the structure relaxed from parallel spins. With the full k-points, and relaxed only where that promised a gain, this state lies 2.8 meV per Co below parallel spins. Relaxing this order promised next to no gain, so its structure is the one to which the parallel start relaxed. The list leaves out further states, from −1.2 up.", "The electrons with a U may settle in several states, and this is the lowest that a search found in this cell.", "The ground state's band edges weren't searched for again with spin–orbit coupling, so its gap with that may be too wide."]}}